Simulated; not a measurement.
{"formula": "Mg5CdO6", "space_group": "C2/m", "property": "point defect", "of": {"defect": "In on Cd's site"}, "method": {"name": "r²SCAN supercell at one k-point, searched from several starting structures in PBEsol, corrected for its size, and set against HSE06's band edges", "program": "VASP 6.6.1, with our DFT code for the band edges and the permittivity, and pydefect 0.10.1 for the correction"}, "notes": ["Charges from +1 to −1 were calculated, in a supercell of 96 atoms whose images lie 10.6 Å apart. There, at one mean-value k-point, away from Γ, VASP relaxed ten defect structures with PBEsol, and then, with r²SCAN, the best at each charge that the defect held. A relaxation stops, often at its first step in the second functional, once it is predicted to gain under 4 meV more in the first or 8 meV in the second, and that gain is counted. One that runs out of steps may have up to 50 meV left. The size correction (after Kumagai and Oba) uses a static permittivity of 12.3 to 13.0 by axis.", "The remaining notes are on the crystal's structure and ground state.", "The gap in r²SCAN is typically 20 to 30% too narrow, by our tests."], "caution": "Some of these results are doubtful; see the notes after them.", "values": {"host_band_gap_eV": 4.55, "stable_charges": [1, 0], "further_charges_may_be_stable": true, "transition_levels": [{"charges": "+1/0", "above_valence_band_eV": null, "below_conduction_band_eV": null}], "formation_energy_with_fermi_level_at_valence_band_top_eV": {"+1": -2.5, "0": null}, "formation_energy_with_fermi_level_in_mid_gap_eV": -0.22, "growth_for_these_energies": {"favours_the_defect": "most", "chemical_potentials_from_elements_at_0_K_eV": {"In": -0.92, "Cd": 0.0}, "in_equilibrium_with": ["the phases into which the crystal would decompose, in its place", "elemental Cd", "solid CdO from the Materials Project", "solid CdIn₂O₄ from the Materials Project"]}, "unpaired_electrons": {"+1": 0, "0": 1}}, "structure": {"cell": {"a": 5.284, "b": 9.145, "c": 5.275, "beta": 109.63}, "sites": [["Mg", "2a", 0, 0, 0], ["Mg", "4g", 0, 0.3331, 0], ["Mg", "4h", 0, 0.1675, 0.5], ["Cd", "2d", 0, 0.5, 0.5], ["O", "4i", 0.2371, 0, 0.7657], ["O", "8j", 0.2373, 0.1761, 0.2434]], "relaxed_in": "r²SCAN", "starting_structure": "a calculated one from the Alexandria database"}, "ground_state": {"method": "r²SCAN", "program": "our DFT code", "energy_above_hull_meV_per_atom": 55, "magnetic_order": "none"}, "notes_on_the_results": {"notes": ["Aligned by the mean electrostatic potential, HSE06's valence-band top lies 0.81 eV below r²SCAN's, and its conduction-band bottom 0.11 eV above r²SCAN's, whose gap is 3.63 eV with the supercell's settings. Unless it is said below, a deep level stays put while those edges move, so its depth changes by that edge's shift.", "It isn't known whether the defect can turn negative.", "At a charge of +1, it has 6 O at 2.17 to 2.20 Å, where Cd had 6 O at 2.26 to 2.28 Å. At a charge of 0 the defect has the localised electron. 40% of its orbital is on one In, with 46% in all on six O nearby. The In's 6 bonds to O, of 2.17 to 2.20 Å, lengthen by 0.12 Å.", "These energies put the crystal 55 meV per atom above its competing phases of other formulas, so it is taken as level with them, which narrows the chemical potentials' range or fixes them.", "The following capture's numbers are only for information, and aren't settled, since the energy of one of its two charges isn't. At a charge of 0 the defect can capture a hole from the valence-band top, which frees 4.20 eV. The atoms then move, by 1.3 amu^½ Å in mass-weighted distance, and give 1.34 eV to phonons, so the emission peaks at 2.85 eV. Of that relaxation, 0.44 eV is the correction for the cell's size, mostly for the ions' polarisation beyond it. The motion and its forces are only those within the cell. By the forces that set off that motion, the phonons' mean energy is 72 meV, and so the Huang–Rhys factor is 19. That makes the band 0.73 eV wide at half its height in the cold, and 0.78 eV at 300 K. The two states' parabolas cross 1.5 eV up, which is the classical barrier to capture without light. Any error in HSE06's gap passes into these energies.", "At a charge of 0 the electron is loosely trapped. In our tests such ones came out up to 1.1 eV deeper than in HSE06, so that charge's energy and levels aren't settled.", "These numbers aren't settled, and are only for information. With the Fermi level at the valence-band top, the formation energy came out at 1.70 eV at a charge of 0. A localised carrier's energy is from an orbital of the distorted cell without it, and moves with its band edge from r²SCAN to HSE06. Counted from the valence-band top, the runs put the level (+1/0) at 4.20 eV.", "With the Fermi level at the valence-band top, the formation energy is 7.35 eV at a charge of −1. By these runs that charge is never stable, and in a larger cell the defect may not keep it.", "O₂ is taken as no richer than at 1000 K and 1 bar, and all else is at 0 K. With the Fermi level less than 2.50 eV above the valence-band top its energy is below zero, so it would form until it had pushed the Fermi level back. No growth is in equilibrium with so unstable a crystal. Its own atoms' chemical potentials are on average 0.05 eV higher than those that are used, and one element's may be many times that, which would shift the formation energies, but not the levels.", "Only the nearest neighbours are listed, so longer bonds may be left out. HSE06 often makes so wide a gap too narrow, by a few tenths of an eV or, in the widest, by over 2 eV, so levels may lie further from one edge or both than is given, and one just inside the true gap may be missed. The edges' error also passes into the formation energies of charged states, and of those with a shallow or localised carrier."], "on_the_method": {"known_error": "Twenty donors' levels were 0.15 eV from measured ones on average, but the seven deeper than 0.1 eV were 0.4 off and the worst 1.4; formation energies were 0.5 eV off for Schottky and Frenkel pairs, nearly all in halides, and a like calculation of neutral oxygen vacancies was 0.8 eV off."}}, "run_times": {"this_property": ["Our DFT code, r²SCAN single point (12 atoms, 100 k-points): 6 s on 4 vCPUs (AMD EPYC).", "Our DFT code, HSE06 single point with band energies (12 atoms, 36 k-points, bands at 1 k-point): 17 s on 16 vCPUs (AMD EPYC).", "Our DFT code, r²SCAN single point with band energies (12 atoms, 180 k-points, bands at 4 k-points): 9 s on 4 vCPUs (AMD EPYC).", "Our DFT code, r²SCAN DFPT Γ-point phonons, permittivity and Born charges with their ground state (12 atoms, 100 k-points, further k-points of its own for the field's response): 24 s on 16 vCPUs (AMD EPYC).", "pydefect, finite-size charge corrections, 14 runs: 3 to 4 s each on 4 vCPUs (AMD EPYC), summing to 43 s.", "Its runs, timed or not, include those on the perfect crystal, and any on an element, but not those behind its hull of competing phases."]}}